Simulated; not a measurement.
{"formula": "C5H4BaN2O5", "space_group": "P-1", "property": "orbital make-up of the electronic states", "method": {"name": "r²SCAN+rVV10, with Löwdin's projections of the states", "program": "our DFT code", "known_error": "In our tests on 61 crystals, our DFT code and VASP agreed within 0.05 eV on a centre and 1 point on a share nine times in ten, but another choice of orbitals often changes a share by 10 to 60% of itself, and typically moves a centre by 0.1 eV, or by 0.3 for an early metal's d and 0.7 for a metal's p."}, "notes": ["Our DFT code projects the states on free atoms' orbitals, made orthogonal by Löwdin's method, and our own script averages over energy, so counts and shares are approximate.", "A shell's centre is the mean energy of the middle 80% of its filled states, over all its element's atoms, and its marks are the means around their 10% and 90% points. Its count includes its share of the bonds, so a formally empty shell has one too.", "Energies are from the valence-band top, and states are counted down to −12 eV, or −17 for Ba 5p. A shell may have gaps between its marks, so its centre is a mean and needn't be a level. Weight in a distant band can pull a mark far out, and the centre too.", "The shares of the highest filled and the lowest empty state are means over any states that are degenerate with them. Those within 0.3 eV can differ, since a flatter band nearby can outweigh that state.", "The rest of the states lies in shells that aren't named, such as most elements' outer s, or in no orbital, as between the atoms. Most metals' empty p shells aren't projected on, so their neighbours' counts and shares take in part of that weight.", "The empty d shell of Ba is projected on for the shares, and not for the counts.", "The d shell of Ba is wide enough to take in part of the neighbours' states, so its weight in the filled states can be too high.", "These states are calculated without spin–orbit coupling, which would split Ba 5p.", "The remaining notes are on the crystal's structure and ground state.", "The gap in r²SCAN+rVV10 is typically 20 to 30% too narrow, by our tests."], "caution": "Some of these results are doubtful; see the notes after them.", "structure": {"cell": {"a": 6.972, "b": 9.753, "c": 11.356, "alpha": 75.06, "beta": 74.82, "gamma": 86.28}, "sites": [["Ba", "2i", 0.1177, 0.3195, 0.1549], ["Ba", "2i", 0.3838, 0.5575, 0.3526], ["C", "2i", 0.0509, 0.2573, 0.4933], ["C", "2i", 0.1525, 0.6711, 0.0816], ["C", "2i", 0.1665, 0.1268, 0.4859], ["C", "2i", 0.1809, 0.0125, 0.5862], ["C", "2i", 0.1907, 0.8257, 0.0502], ["C", "2i", 0.2653, 0.9218, 0.9363], ["C", "2i", 0.2773, 0.0503, 0.9679], ["C", "2i", 0.2928, 0.9133, 0.5307], ["C", "2i", 0.3488, 0.7695, 0.5928], ["C", "2i", 0.3604, 0.1871, 0.881], ["O", "2i", 0.0612, 0.7368, 0.4013], ["O", "2i", 0.0698, 0.3562, 0.3933], ["O", "2i", 0.1344, 0.6168, 0.9957], ["O", "2i", 0.1421, 0.6018, 0.1931], ["O", "2i", 0.2288, 0.4485, 0.617], ["O", "2i", 0.2746, 0.7312, 0.711], ["O", "2i", 0.3466, 0.2965, 0.9231], ["O", "2i", 0.4428, 0.1847, 0.7685], ["O", "2i", 0.4604, 0.6966, 0.5267], ["O", "2i", 0.4808, 0.4168, 0.1555], ["N", "2i", 0.1625, 0.8983, 0.1406], ["N", "2i", 0.2119, 0.035, 0.0931], ["N", "2i", 0.2644, 0.1012, 0.3745], ["N", "2i", 0.3392, 0.9714, 0.4044], ["H", "2i", 0.117, 0.8554, 0.2361], ["H", "2i", 0.1209, 0.0026, 0.6856], ["H", "2i", 0.1221, 0.5195, 0.6225], ["H", "2i", 0.1558, 0.3599, 0.6489], ["H", "2i", 0.3092, 0.9, 0.8446], ["H", "2i", 0.4229, 0.9257, 0.3354], ["H", "2i", 0.449, 0.4976, 0.898], ["H", "2i", 0.4161, 0.6433, 0.8116]], "relaxed_in": "r²SCAN+rVV10", "starting_structure": "a measured one from the Crystallography Open Database"}, "values": {"filled_shells": {"Ba 5p": {"electrons_per_atom": 6.0, "centre_eV": -10.09, "lower_mark_eV": -10.6, "upper_mark_eV": -8.4}, "C 2p": {"electrons_per_atom": 2.4, "centre_eV": -4.92, "lower_mark_eV": -10.1, "upper_mark_eV": -0.5}, "O 2p": {"electrons_per_atom": 4.8, "centre_eV": -2.79, "lower_mark_eV": -6.8, "upper_mark_eV": -0.4}, "N 2p": {"electrons_per_atom": 3.4, "centre_eV": -4.43, "lower_mark_eV": -9.5, "upper_mark_eV": -0.5}, "H 1s": {"electrons_per_atom": 0.5, "centre_eV": -6.74, "lower_mark_eV": -10.0, "upper_mark_eV": -4.2}}, "shares_within_0.3_eV_of_the_valence_band_top_percent": {"O 2p": 49, "C 2p": 30, "N 2p": 19, "Ba 5d": 1, "the rest": 2}, "shares_within_0.3_eV_of_the_conduction_band_bottom_percent": {"N 2p": 40, "C 2p": 35, "O 2p": 18, "Ba 5d": 3, "the rest": 4}, "shares_of_the_highest_filled_state_percent": {"C 2p": 47, "N 2p": 31, "O 2p": 21, "the rest": 1}, "shares_of_the_lowest_empty_state_percent": {"N 2p": 42, "C 2p": 32, "O 2p": 18, "Ba 5d": 4, "the rest": 4}}, "ground_state": {"method": "r²SCAN+rVV10", "program": "our DFT code", "energy_above_hull_meV_per_atom": 152, "magnetic_order": "none"}, "notes_on_the_results": {"notes": ["What a shell has below the lowest energy that is counted, as in the 2s bands of N, O and F, is left out, so its count can be short. That limit may run through a band here, so the marks and centres of C 2p may depend on it.", "The highest energy at which Ba 5p holds most of the states is −9.73 eV, and the next band begins 0.50 eV above that."]}, "run_times": {"this_property": ["Our DFT code, r²SCAN+rVV10 single point with density of states, 2 runs (68 atoms, 36 k-points, 324-point k-mesh for the density of states): 5.3 to 5.5 min each on 16 vCPUs (AMD EPYC).", "Of these, the runs added for the analysis of the shells (methods run: r²SCAN+rVV10) used 87 vCPU-minutes.", "Of these, the runs added for the analysis of the band edges (methods run: r²SCAN+rVV10) used 85 vCPU-minutes.", "A calculation may also rest on runs that weren't added for it."]}}